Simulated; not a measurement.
{"formula": "Ta3Nb4Co6", "space_group": "R-3m", "property": "magnetic moments under pressure", "method": {"name": "r²SCAN, from cells of slightly less and more volume with the shape and atoms relaxed, at 0 K", "program": "dft", "known_error": "In our tests of r²SCAN on three strongly magnetic metals, the net moment's fall with pressure was within 12% of the measured one in two of them, but three times too small in YFe₂, and in 29 crystals whose d ln m/d ln V was 1 or more, another meta-GGA found no magnetic order in half, and typically differed by a factor of two in the rest."}, "notes": ["The values leave out spin–orbit coupling.", "The remaining notes are on the crystal's structure and ground state.", "r²SCAN puts the magnetic metals Cr, Fe and Co too low in energy beside many of their compounds, so one that has been made can seem unstable, most of all where that element is among its competing phases.", "r²SCAN can give a metal moments that are too large, or that the real one lacks, and can choose the wrong order."], "caution": "Some of these results are doubtful; see the notes after them.", "structure": {"cell": {"a": 4.945, "c": 26.369}, "sites": [["Ta", "3a", 0, 0, 0], ["Ta", "6c", 0, 0, 0.4496], ["Nb", "6c", 0, 0, 0.1656], ["Nb", "6c", 0, 0, 0.3457], ["Co", "18h", 0.1629, 0.8371, 0.7453]], "relaxed_in": "r²SCAN", "starting_structure": "a calculated one from the Open Quantum Materials Database"}, "values": {"log_moment_slope_with_log_volume": 7.35, "hydrostatic_bulk_modulus_GPa": 176}, "ground_state": {"method": "r²SCAN", "program": "dft", "energy_above_hull_meV_per_atom": 43, "magnetic_order": "antiferromagnetic"}, "notes_on_the_results": {"notes": ["With 2% less and more volume (steps of 0.02 in ln V), and the shape and atoms relaxed, in the same magnetic order, the pressure changes by +3.48 and −3.56 GPa, which is a bulk modulus of 176 GPa. Each 1% of volume changes a by 0.31% and c by 0.39%.", "The integral of the spin density's size, which is 0.57 μB per atom, changes by −17.42% when squeezed and by +11.96% when stretched, so d ln m/d ln V is 7.35.", "Its elastic constants didn't settle whether the structure is mechanically stable, and these results are for it with its symmetry kept.", "The remaining notes are on the crystal's structure and ground state.", "Another structure of this formula, one from OQMD in space group R-3m too but with its atoms arranged differently, lies 9 meV per atom below the crystal.", "In its magnetic order, a distortion strains the crystal by up to 1.5% and shifts atoms by up to 0.01 Å, which is averaged out in the structure that is given."]}, "run_times": {"this_property": ["r²SCAN relaxation in a fixed cell, 9 runs (13 atoms, 500 k-points, spin-polarised): from 1.7 min (2 steps) to 4.7 min (4 steps) on 16 vCPUs (Intel Xeon), summing to 31 min."]}}